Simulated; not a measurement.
{"formula": "CsAuC2", "space_group": "P4/mmm", "property": "phonon spectrum", "method": {"name": "harmonic phonons by finite displacements in r²SCAN", "program": "The DFT code for the forces and phonopy 4.13 for the interpolation, with our own scripts for the force constants and sums", "known_error": "In our tests of r²SCAN on insulators without moments, the highest optical frequency at Γ, without any longitudinal shift, was typically 1.3% from the measured one (91 crystals) and the entropy at 298 K 1.2% (62), with nine in ten within about 6 and 4%, but one soft polar mode was 30% too low."}, "notes": ["The force constants are from frozen waves at 15 distinct wavevectors, on a superlattice that is at least 20 Å across.", "The LO–TO splitting is from Born charges and ε∞ found by perturbation theory with r²SCAN.", "The sums over the modes are given whether or not the crystal survives to each temperature, and leave out anharmonicity and thermal expansion.", "An instability between the calculated wavevectors could be missed, as could a weak one to a uniform strain.", "The Debye temperature is that of a Debye spectrum with the same mean frequency, and can lie far from the usual one, which rests on the sound waves.", "The dispersion's lines are in the reciprocal axes of the conventional cell, and run from Γ up to the wave that doubles the primitive cell. A point with * is interpolated, which is least sure for the lowest branches, and can make a real mode imaginary. At ζ = 0 the longitudinal modes have their shift for that direction.", "The values leave out spin–orbit coupling.", "The remaining notes are on the crystal's structure and ground state.", "In an intermetallic compound, boride, carbide or silicide of a transition metal, the gap in r²SCAN can be too wide as well as too narrow.", "With spin–orbit coupling a gap in r²SCAN is usually too narrow, so it needn't be nearer the real one than the gap without."], "caution": "Some of these results are doubtful; see the notes after them.", "structure": {"cell": {"a": 4.787, "c": 5.191}, "sites": [["Cs", "1a", 0, 0, 0], ["Au", "1d", 0.5, 0.5, 0.5], ["C", "2h", 0.5, 0.5, 0.1194]], "relaxed_in": "r²SCAN", "starting_structure": "a calculated one from the Materials Project"}, "values": {"has_imaginary_modes": null, "highest_frequency_cm-1": 2021, "optical_frequencies_at_gamma_cm-1": [20, 65, 65, 323, 323, 355, 355, 605, 2021], "frequencies_at_zone_boundary_cm-1": {"M": [7, 13, 24, 24, 69, 69, 325, 325, 356, 356, 605, 2020], "X": [12, 13, 43, 49, 55, 80, 326, 336, 355, 356, 605, 2021], "R": [26, 43, 44, 55, 68, 169, 188, 194, 474, 474, 679, 2013], "A": [26, 42, 42, 47, 47, 171, 171, 194, 474, 474, 679, 2013], "Z": [31, 31, 38, 44, 44, 167, 167, 194, 474, 474, 679, 2016]}, "dispersion_cm-1": {"(ζ, 0, 0)": {"ζ = 0": [0, 0, 0, 20, 65, 83, 323, 336, 355, 355, 605, 2021], "ζ = 1/8*": [4, 14, 19, 20, 64, 83, 323, 336, 356, 356, 605, 2021], "ζ = 1/4": [7, 18, 27, 34, 62, 82, 324, 336, 356, 356, 605, 2021], "ζ = 3/8*": [9, 16, 38, 45, 58, 80, 326, 336, 355, 356, 605, 2021], "ζ = 1/2": [12, 13, 43, 49, 55, 80, 326, 336, 355, 356, 605, 2021]}, "(ζ, ζ, 0)": {"ζ = 0": [0, 0, 0, 20, 65, 83, 323, 336, 355, 355, 605, 2021], "ζ = 1/8*": [5, 11, 19, 30, 65, 81, 323, 336, 356, 356, 605, 2021], "ζ = 1/4": [8, 16, 19, 46, 67, 72, 324, 333, 356, 356, 605, 2021], "ζ = 3/8*": [8, 13, 23, 38, 69, 69, 325, 328, 356, 356, 605, 2020], "ζ = 1/2": [7, 13, 24, 24, 69, 69, 325, 325, 356, 356, 605, 2020]}, "(0, 0, ζ)": {"ζ = 0": [0, 0, 0, 37, 65, 65, 323, 323, 355, 355, 608, 2021], "ζ = 1/8*": [3, 3, 30, 64, 64, 84, 275, 275, 398, 398, 618, 2020], "ζ = 1/4*": [10, 10, 33, 60, 60, 145, 220, 220, 440, 440, 644, 2019], "ζ = 3/8*": [22, 22, 37, 52, 52, 181, 181, 182, 466, 466, 669, 2017], "ζ = 1/2": [31, 31, 38, 44, 44, 167, 167, 194, 474, 474, 679, 2016]}}, "density_of_states": {"bin_width_cm-1": 200, "percent_of_modes": [55, 15, 13, 8, 0, 0, 0, 0, 0, 0, 8]}, "mean_frequency_cm-1": 362, "mean_frequency_by_element_cm-1": {"Cs": 47, "Au": 90, "C": 655}, "debye_temperature_of_the_mean_frequency_K": 693, "widest_gap_cm-1": 1334, "branch_groups": [{"branches": 8, "range_cm-1": [0, 336], "kinetic_energy_percent": {"Cs": 37, "Au": 36, "C": 26}}, {"branches": 2, "range_cm-1": [355, 474], "kinetic_energy_percent": {"C": 98}}, {"branches": 1, "range_cm-1": [605, 679], "kinetic_energy_percent": {"C": 95}}, {"branches": 1, "range_cm-1": [2013, 2021], "kinetic_energy_percent": {"C": 100}}], "zero_point_energy_meV_per_atom": 67.2, "vibrational_free_energy_meV_per_atom": {"50 K": 65, "100 K": 57, "200 K": 31, "298 K": -3, "600 K": -146, "1000 K": -389}, "vibrational_entropy_J_per_K_mol_atoms": {"50 K": 10.6, "100 K": 18.9, "200 K": 29.8, "298 K": 37.4, "600 K": 52.3, "1000 K": 64.1}, "isochoric_heat_capacity_J_per_K_mol_atoms": {"50 K": 10.2, "100 K": 13.7, "200 K": 17.9, "298 K": 20.0, "600 K": 22.4, "1000 K": 23.6}, "isochoric_specific_heat_at_298_K_J_per_g_K": 0.226, "mean_on_site_force_constant_N_per_m": {"Cs": 22, "Au": 219, "C": 582}, "rms_displacement_along_one_axis_at_298_K_Å": null, "rms_displacement_along_one_axis_at_0_K_Å": null, "rms_displacement_by_axis_at_298_K_Å": null}, "measured": ["Measured: highest zone-centre phonon 1993 cm⁻¹ (powder, Raman)."], "ground_state": {"method": "r²SCAN", "program": "dft", "energy_above_hull_meV_per_atom": 314, "magnetic_order": "none"}, "notes_on_the_results": {"notes": ["The optical frequencies at Γ are without the shift of the longitudinal modes, which takes none above the highest.", "The zone's boundary is listed only where a wave doubles the cell. The softest mode there has 100% of its kinetic energy on Cs, and moves the atoms mostly along c. Cs moves furthest.", "A mode at Γ or on the zone's boundary is too soft, beside the calculation's noise, to be sure of its frequency or that it's real, so the displacements are unsettled and may be far off, and the sums at 50 to 200 K are less sure than the rest."]}, "run_times": {"this_property": ["r²SCAN single point, 18 runs: from 12 s (4 atoms, 256 k-points) to 51 s (8 atoms, 128 k-points) on 4 vCPUs (Intel Xeon), summing to 10 min.", "r²SCAN single point, 26 runs: from 8 s (16 atoms, 64 k-points) to 67 s (32 atoms, 32 k-points) on 16 vCPUs, summing to 12 min.", "r²SCAN DFPT permittivity and Born charges with their ground state (4 atoms, 128 k-points, further k-points of its own for the field's response): 48 s on 4 vCPUs (Intel Xeon).", "phonopy, phonon spectrum and thermal properties from given force constants (4 atoms): 1 s on 4 vCPUs (AMD EPYC).", "phonopy, phonon density of states from given force constants (4 atoms): 1 s on 4 vCPUs (AMD EPYC).", "phonopy, phonon dispersion from given force constants (4 atoms): 1 s on 4 vCPUs (AMD EPYC).", "Together these used 3.9 vCPU-hours."]}}